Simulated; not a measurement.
{"compound": "Cu2(C14H25N2O)2", "formula": "C28H50Cu2N4O2", "g_per_mol": 601.8, "ligands_with_charges_guessed_from_their_bond_lengths": {"C14H25N2O": "COC(=NC1CCCCC1)[N-]C1CCCCC1, bound by 2 N to 2 metal atoms"}, "crystal": "The start is a measured structure (at 150 K, Willcocks et al., 2013, doi:10.1039/c3dt00104k; COD 7022573). As it's used here, it's in P2_1/c and is made of molecules, with 2 C28H50Cu2N4O2 in a primitive cell.", "method": "Plane-wave PAW DFT in VASP 6.6.1, at 520 eV, without spin–orbit coupling. rev-vdW-DF2 relaxed the crystal, with its cell and in its starting symmetry unless a mode at Γ proved clearly unstable, and the free molecule. r²SCAN-D4, r²SCAN+rVV10 and, in all but the dearest crystals, PBE0-D4 are single points on those structures. The compound is taken to stay this crystal and to evaporate whole: melting, other crystal forms, the loss of a ligand and decomposition weren't calculated, so a value doesn't show that it can be sublimed. Each molecule is in a cube that keeps it over 9 Å from its images, with a dipole correction. The crystal's k-mesh is 2×2×2 for its energies, in a primitive cell of 10.1×11.2×13.1 Å, and repeats over at least 10.5 Å for its relaxation. PBE0's exact exchange is cut off at 7 Å in both phases. No other size of molecule was tried in the vapour. Every method shares rev-vdW-DF2's harmonic vibrations. The crystal has no thermal expansion or disorder, which overstates the entropy of sublimation and the pressure. The gas is ideal, with one conformer and any mirror image. Above its melting point the real pressure is the liquid's, which is lower. The vibrations come from finite differences, of 0.007 Å in the gas and 0.015 Å in the crystal, in a cell of 344 atoms at one k-point, with Phonopy and no dipole–dipole correction. Imaginary modes count as real, and none as under 8 cm⁻¹. By our own approximation, each group that can turn has a weak further spring, so that its entropy tends to a free rotor's and doesn't grow without limit.", "known_errors": ["In a check against measurements, rev-vdW-DF2 met our marks for enthalpies and temperatures, but missed our mark for changes between like compounds. They're mostly halides, carbonyls, cyclopentadienyls and β-diketonates, with no amide or alkoxide. Some vibrations, single points and gases' shapes were redone after its first scores.", "On 69 measured crystals the enthalpy's mean error was 13% in rev-vdW-DF2, 13% in r²SCAN-D4, 19% in r²SCAN+rVV10 and 11% in PBE0-D4, with biases of +8%, +3%, +17% and +3%. Part of that is the measurements', as two of one compound differ by 13% on average, in the 39 that have several. In rev-vdW-DF2 the change between 92 like pairs was off by 14 kJ/mol (81% of its mean size), with the right sign in 40 of the 53 changes of 10 kJ/mol or more.", "On 29, the kelvins at which a measured pressure is reached were off by 8%, 12%, 8% and 12%, in that order of methods, and the pressures by a mean 1.0, 1.6, 1.0 and 1.7 powers of ten. For the 16 metal-organics, hypothetical packings included, log10 of the calculated pressure over the measured one averaged +1.2, +1.9, +0.1 and +2.4, and 9 M(acac)3's entropies of sublimation were 12 to 20% too high, which r²SCAN+rVV10's high enthalpies offset.", "Hypothetical packings were off by 24% in 25 enthalpies and 15% in 6 temperatures, in rev-vdW-DF2. The worst temperature, ZrBr4's, was off by -44%.", "A second DFT program, our DFT code, repeated 44 early crystals' static energies on the same structures. It differed by a mean 1.5% in r²SCAN+rVV10, but was always lower in rev-vdW-DF2: by 4 to 7% for compounds with carbon, and by up to 18% for halides.", "In small crystals, 680 eV (six tested) or finer grids (five) moved the static energies by 0.6% at most. Another 3 Å on the least vacuum and the mesh's least repeat (eleven) moved them by up to 0.3%, or 2% in SbI3. A larger cell for the vibrations moved six crystals' entropies by up to 1.6%, and their lowest optical modes by up to 7%, but in 39 whose first cell had forces of over 0.04 eV/Å it moved the entropy by up to 6%, and in 17 of those a low mode by 10 to 58%. ", "For a random 30 early molecules of over 35 atoms, a longer search of the gas's shapes, from another seed, gained at most 0.6 kJ/mol (0.3% of the static energy). "], "spin": {"net_unpaired_electrons": "0", "about": "No other spin of the crystal's own molecule was calculated. The monomer's spin was chosen separately."}, "sublimation": [{"change": "Cu2(C14H25N2O)2, crystal → Cu2(C14H25N2O)2, gas", "static_energy_kJ_per_mol": {"rev-vdW-DF2": 211.5, "r²SCAN-D4": 191.3, "r²SCAN+rVV10": 222.3, "PBE0-D4": 179.6, "range": "42.7 kJ/mol, 21% of their mean size"}, "enthalpy_at_298_K_kJ_per_mol": {"rev-vdW-DF2": 208.5, "r²SCAN-D4": 188.3, "r²SCAN+rVV10": 219.3, "PBE0-D4": 176.6, "range": "42.7 kJ/mol, 22% of their mean size"}, "entropy_at_298_K_and_1_bar_J_per_mol_K": 332, "zero_point_change_kJ_per_mol": -4.3}, {"change": "1/2 Cu2(C14H25N2O)2, crystal → CuC14H25N2O (the monomer), gas", "static_energy_kJ_per_mol": {"rev-vdW-DF2": 337.5, "r²SCAN-D4": 345.7, "r²SCAN+rVV10": 363.0, "PBE0-D4": 318.7, "range": "44.3 kJ/mol, 13% of their mean size"}, "enthalpy_at_298_K_kJ_per_mol": {"rev-vdW-DF2": 331.7, "r²SCAN-D4": 339.9, "r²SCAN+rVV10": 357.2, "PBE0-D4": 312.9, "range": "44.3 kJ/mol, 13% of their mean size"}, "entropy_at_298_K_and_1_bar_J_per_mol_K": 260, "zero_point_change_kJ_per_mol": -6.0}], "vapour_pressure_over_the_crystal": {"°C": [25, 225, 275, 325], "log10_Pa": {"r²SCAN-D4": [-10.6, 2.5, 4.3, 5.7], "r²SCAN+rVV10": [-16.1, -0.7, 1.3, 3.0], "PBE0-D4": [-8.6, 3.7, 5.4, 6.7]}, "K_at_which_it_is_133_Pa_(1_Torr)": {"rev-vdW-DF2": 542, "r²SCAN-D4": 488, "r²SCAN+rVV10": 571, "PBE0-D4": 458, "range": "113 K, 22% of their mean size"}, "share_of_the_molecules_there": {"Cu2(C14H25N2O)2": {"rev-vdW-DF2": 1.0, "r²SCAN-D4": 1.0, "r²SCAN+rVV10": 1.0, "PBE0-D4": 1.0}, "CuC14H25N2O (the monomer)": {"rev-vdW-DF2": 2.6e-16, "r²SCAN-D4": 1.1e-20, "r²SCAN+rVV10": 4.6e-17, "PBE0-D4": 5.2e-20}}}, "parts_of_the_first_static_energy_kJ_per_mol": {"parting_the_rigid_molecules_in_rev-vdW-DF2": 216.9, "their_relaxing_in_the_gas_in_rev-vdW-DF2": -5.4, "the_D4_term_of_r²SCAN-D4": 130.4, "the_D4_term_of_PBE0-D4": 211.4}, "in_rev-vdW-DF2": {"mean_bonds_Å": {"measured": {"Cu–N": 1.874, "Cu to Cu (bridged, and perhaps no bond)": 2.462}, "relaxed_crystal": {"Cu–N": 1.877, "Cu to Cu (bridged, and perhaps no bond)": 2.454}, "gas": {"Cu–N": 1.872, "Cu to Cu (bridged, and perhaps no bond)": 2.45}}, "crystal": {"density_g_per_cm3": 1.42, "short_contacts_between_molecules_Å": {"H···H": 2.08, "C···H": 2.78, "O···H": 2.56, "Cu···C": 3.86}, "lowest_optical_modes_at_Γ_cm-1": "32 33 33 39 42 44 44 45 47 51 51 52", "space_group": "P2_1/c", "hall_symbol": "-P 2ybc", "cell_Å_and_degrees": [10.078, 11.192, 13.068, 90.0, 107.285, 90.0], "fractional_sites": "Cu 0.5882 0.4780 0.5853; O 0.7571 0.7127 0.4181; N 0.7085 0.5787 0.5397; N 0.5382 0.6241 0.3780; C 0.6650 0.6363 0.4464; C 0.7623 0.8302 0.4643; C 0.0760 0.5241 0.8061; C 0.3194 0.6950 0.0474; C 0.0726 0.4712 0.6972; C 0.0055 0.6467 0.7928; C 0.3001 0.7825 0.1316; C 0.4711 0.6555 0.0749; C 0.9248 0.4668 0.6202; C 0.8564 0.6380 0.7186; C 0.3504 0.7290 0.2444; C 0.5202 0.5991 0.1866; C 0.8526 0.5890 0.6081; C 0.5009 0.6845 0.2734; H 0.8497 0.8770 0.4481; H 0.6648 0.8792 0.4270; H 0.7794 0.8251 0.5515; H 0.0208 0.4632 0.8467; H 0.1843 0.5308 0.8585; H 0.2521 0.6158 0.0443; H 0.2857 0.7368 0.9673; H 0.1386 0.5261 0.6616; H 0.1184 0.3812 0.7063; H 0.0071 0.6845 0.8713; H 0.0649 0.7100 0.7581; H 0.3580 0.8658 0.1280; H 0.1895 0.8077 0.1130; H 0.4855 0.5925 0.0140; H 0.5358 0.7348 0.0722; H 0.9254 0.4340 0.5406; H 0.8612 0.4026 0.6502; H 0.8031 0.7252 0.7096; H 0.7950 0.5767 0.7538; H 0.2834 0.6518 0.2496; H 0.3406 0.7944 0.3052; H 0.6306 0.5723 0.2075; H 0.4601 0.5168 0.1892; H 0.9107 0.6508 0.5711; H 0.5694 0.7625 0.2764"}, "gas": {"Cu2(C14H25N2O)2": {"search": "The learned potential OrbMol-v2 relaxed 40 shaken starts, with any groups turned, and no other isomer tried. DFT relaxed the shape that it has in the crystal's start, and the potential's lowest. They ended within 0.3 kJ/mol.", "ligand_atoms_at_bonding_distance": "Cu has 2 N (×2)", "dipole_D": 0.07, "symmetry_within_0.3_Å": {"symmetry_number": 2}, "lowest_modes_cm-1": "6i 11 14 15 19 27 33 37 41 54 56 56", "structure_Å": "Cu 0.717 0.966 -0.232; Cu -0.717 -0.966 0.232; O 1.326 -0.109 3.655; O -1.328 0.106 -3.655; N 1.329 0.872 1.535; N -0.027 -0.996 1.972; N 0.046 0.981 -1.979; N -1.347 -0.856 -1.528; C 0.866 -0.080 2.343; C -0.865 0.080 -2.343; C 2.515 -0.901 3.820; C -2.470 0.961 -3.834; C 3.624 4.513 1.642; C -2.533 -4.069 3.648; C 2.659 3.953 -3.674; C -3.765 -4.416 -1.611; C 2.411 4.395 2.569; C 4.379 3.183 1.560; C -1.087 -4.427 3.292; C -2.615 -2.662 4.247; C 1.212 4.351 -3.368; C 2.727 2.528 -4.231; C -2.574 -4.329 -2.569; C -4.473 -3.063 -1.494; C 1.484 3.258 2.128; C 3.453 2.047 1.118; C -0.475 -3.387 2.350; C -2.002 -1.622 3.305; C 0.554 3.351 -2.413; C 2.068 1.528 -3.277; C -1.598 -3.229 -2.141; C -3.497 -1.964 -1.065; C 2.228 1.917 2.034; C -0.552 -1.970 2.933; C 0.616 1.916 -2.954; C -2.294 -1.865 -2.012; H 2.777 -0.848 4.884; H 2.331 -1.950 3.533; H 3.343 -0.501 3.211; H -2.739 0.899 -4.896; H -2.227 2.005 -3.572; H -3.317 0.622 -3.214; H 3.280 4.796 0.628; H 4.296 5.317 1.985; H -3.151 -4.109 2.730; H -2.953 -4.812 4.346; H 3.254 4.007 -2.741; H 3.114 4.666 -4.381; H -3.405 -4.723 -0.610; H -4.473 -5.193 -1.945; H 2.762 4.201 3.601; H 1.855 5.346 2.602; H 5.234 3.265 0.867; H 4.803 2.945 2.554; H -0.488 -4.479 4.222; H -1.038 -5.429 2.833; H -3.661 -2.398 4.474; H -2.072 -2.648 5.212; H 0.639 4.387 -4.314; H 1.172 5.366 -2.939; H 3.773 2.236 -4.422; H 2.210 2.497 -5.209; H -2.946 -4.112 -3.589; H -2.051 -5.298 -2.626; H -5.311 -3.124 -0.780; H -4.915 -2.800 -2.474; H 0.632 3.149 2.820; H 1.057 3.486 1.132; H 3.991 1.084 1.082; H 3.093 2.242 0.087; H -1.021 -3.394 1.385; H 0.576 -3.631 2.114; H -2.025 -0.615 3.756; H -2.594 -1.565 2.371; H 1.075 3.374 -1.435; H -0.497 3.624 -2.212; H 2.082 0.508 -3.698; H 2.634 1.486 -2.325; H -0.762 -3.140 -2.855; H -1.153 -3.482 -1.159; H -4.001 -0.983 -1.006; H -3.118 -2.182 -0.046; H 2.576 1.661 3.050; H 0.043 -1.942 3.862; H 0.045 1.872 -3.897; H -2.661 -1.586 -3.015"}, "CuC14H25N2O (the monomer)": {"search": "The learned potential OrbMol-v2 relaxed 56 shaken starts, with its groups turned and its ligands swung about the metal. DFT relaxed the shape that it has in the crystal's start, and the potential's lowest. The second ended lower, by 0.9 kJ/mol.", "net_unpaired_electrons": 0, "ligand_atoms_at_bonding_distance": "Cu has 2 N", "dipole_D": 1.13, "symmetry_within_0.3_Å": {"symmetry_number": 1, "is_chiral": true}, "lowest_modes_cm-1": "23 30 38 48 79 82 104 125 140 174 193 209", "structure_Å": "Cu 1.234 1.273 0.170; O -1.172 -1.537 -0.025; N 0.731 -0.426 -0.723; N -0.458 0.542 0.966; C -0.320 -0.467 0.093; C -1.883 -1.985 1.140; C 3.492 -3.286 -2.365; C -3.722 3.289 1.577; C 2.647 -3.714 -1.162; C 2.681 -2.405 -3.321; C -3.992 2.038 0.736; C -2.776 2.975 2.740; C 2.055 -2.499 -0.442; C 2.086 -1.195 -2.597; C -2.685 1.408 0.243; C -1.476 2.338 2.243; C 1.236 -1.614 -1.395; C -1.738 1.080 1.409; H -2.873 -1.507 1.206; H -2.011 -3.068 1.018; H -1.305 -1.774 2.052; H 4.370 -2.716 -2.006; H 3.884 -4.170 -2.895; H -3.262 4.063 0.935; H -4.669 3.711 1.954; H 1.824 -4.367 -1.511; H 3.249 -4.317 -0.462; H 3.309 -2.071 -4.164; H 1.863 -3.007 -3.760; H -4.544 1.301 1.350; H -4.643 2.280 -0.120; H -2.553 3.891 3.313; H -3.279 2.283 3.441; H 2.869 -1.880 -0.017; H 1.418 -2.815 0.403; H 1.472 -0.584 -3.280; H 2.899 -0.540 -2.228; H -2.889 0.498 -0.347; H -2.160 2.110 -0.432; H -0.810 2.080 3.084; H -0.921 3.056 1.607; H 0.380 -2.211 -1.769; H -2.258 0.364 2.081"}}}, "doubts": ["Some of these results are doubtful; see the notes after them."], "notes_on_the_results": {"doubts": ["Free Cu2(C14H25N2O)2 has 3 modes under 15 cm⁻¹ in size. Unless it's only a group's turning, such a mode swings too far in the harmonic model, and each may overstate the pressure two to four times."]}, "run_times": ["r²SCAN single point on a molecule, to choose its spin, in VASP (86 atoms): 103 s on 32 vCPUs (AMD EPYC).", "rev-vdW-DF2 relaxation of a crystal and its cell in VASP (172 atoms): 1,422 s on 16 vCPUs (Intel Xeon).", "rev-vdW-DF2 force constants of a crystal by finite differences in VASP, 19 runs (344 atoms): 2,470 to 4,117 s each on 32 vCPUs (AMD EPYC, Intel Xeon).", "phonons and free energies from the force constants, in Phonopy (172 atoms): 7 s on 4 vCPUs (AMD EPYC).", "single points on a crystal, up to r²SCAN+rVV10, in VASP (172 atoms): 1,116 s on 16 vCPUs (AMD EPYC).", "single points on a crystal, up to PBE0, in VASP (172 atoms): 9,864 s on 32 vCPUs (AMD EPYC).", "rev-vdW-DF2 single point on a molecule in its crystal's shape, in VASP (86 atoms): 214 s on 32 vCPUs (AMD EPYC).", "a search of a molecule's shapes, with the learned potential OrbMol-v2, 4 runs (43 to 86 atoms): 56 to 425 s each on 8 vCPUs (AMD EPYC, Intel Xeon).", "rev-vdW-DF2 relaxation of a molecule in VASP, 2 runs (86 atoms): 1,492 to 1,964 s each on 32 vCPUs (AMD EPYC).", "rev-vdW-DF2 force constants of a molecule by finite differences in VASP, 12 runs (86 atoms): 1,328 to 2,926 s each on 32 vCPUs (AMD EPYC, Intel Xeon).", "single points on a molecule, up to r²SCAN+rVV10, in VASP (86 atoms): 1,090 s on 32 vCPUs (AMD EPYC).", "single points on a molecule, up to PBE0, in VASP (86 atoms): 719 s on 32 vCPUs (AMD EPYC).", "r²SCAN single point on a molecule, to choose its spin, in VASP, 2 runs (43 atoms): 72 to 261 s each on 16 vCPUs (AMD EPYC).", "rev-vdW-DF2 relaxation of a molecule in VASP, 2 runs (43 atoms): 944 to 1,651 s each on 16 vCPUs (AMD EPYC).", "rev-vdW-DF2 force constants of a molecule by finite differences in VASP, 6 runs (43 atoms): 1,984 to 2,308 s each on 16 vCPUs (AMD EPYC, Intel Xeon).", "single points on a molecule, up to r²SCAN+rVV10, in VASP (43 atoms): 386 s on 16 vCPUs (Intel Xeon).", "single points on a molecule, up to PBE0, in VASP (43 atoms): 338 s on 16 vCPUs (AMD EPYC)."]}